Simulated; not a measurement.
{"material": "amorphous SiO₂/largely crystalline HfO₂ with an oxide layer of 75% Al and 25% Ce", "family": "dipole layers between amorphous silica and largely crystalline hafnia", "design": {"dopant": "Al", "codopant": "Ce", "share": 25}, "added_cations_1e14_per_cm2": {"Al": 5.44, "Ce": 1.81}, "method": "Learned potentials made this structure. NEP89 quenched the two films, and PET-MAD relaxed them, and then, with every mass set to 25 u, melted the middle of the stack at 5000 K, held it at 3200 K for 4.5 ps, cooled it to 1400 K in 9 ps and then to 100 K, and relaxed it. r²SCAN at 500 eV (PAW, Γ point, dipole correction) then relaxed it for up to 12 steps, towards 0.12 eV/Å. Atoms tagged 0 stayed where the potentials put them, and those tagged 2 moved as one body. The undoped stacks' and crystalline oxides' values were calculated beforehand in the DFT code, with the same PAW files. A threshold shift is the vacuum step of a blank, which is the same stack with a layer of HfO₂, less this stack's.", "check_against_measurements": "This method missed its check: for six elements, differences between mean shifts were 0.32 V off, where 0.25 was allowed and predicting no change gives 0.44. That supports a large change's direction, and not its size. The other quantities are unchecked. Measured with Al alone, in other stacks: +40 mV for each 10¹⁴/cm² (Suarez-Segovia et al., IEEE Electron Device Letters), and +0.12 V for 0.56 nm of its oxide (Zheng et al., IEEE Transactions on Electron Devices, 2022). No measured shift was compared for Ce.", "limits": "There is no silicon channel, gate metal or fixed charge, and the layer was put at the interface by hand. The potentials have no explicit long-range electrostatics. PET-MAD's energies favour large dipoles more than r²SCAN's do, so it probably exaggerates differences between layers. The slab's free faces can set its gap. The melt's height is fixed by an assumed volume for each oxide, which the added thickness mostly repeats.", "note": "This is one small glass. Its step scatters from glass to glass by 0.6 to 1.2 V, depending on the layer, so only the mean of many is a prediction. A state's shares are as the DFT code divides it among the atoms, and another division would give other shares.", "zero_of_the_shifts": "The blank only adds HfO₂ to HfO₂, which should shift nothing, yet its vacuum step lies 0.26 ± 0.05 V from that of the stack with no layer, for an unknown cause. So the zero of these shifts is unsure by about that much, and those from the blank were mostly more negative than the measured ones. This layer's mean shift is negative from the blank and positive from the stack with no layer, so the calculation doesn't show which way it moves a threshold.", "threshold_shift_of_all_cells_V": {"mean": -0.021, "standard_error": 0.073, "cells": 122, "mean_from_the_stack_with_no_layer": 0.248}, "r2SCAN": {"vacuum_step_hafnia_less_silica_eV": -2.017, "slab_gap_eV": 1.263, "highest_filled_state_shares": {"O": 0.92, "Si": 0.0, "Hf": 0.03, "Ce": 0.03, "Al": 0.01}, "lowest_empty_state_shares": {"O": 0.04, "Si": 0.0, "Hf": 0.0, "Ce": 0.95, "Al": 0.0}, "threshold_shift_V": 0.497, "largest_force_left_eV_per_angstrom": 0.099, "dopants": {"Al": {"effective_coordination_number": 4.19, "oxygen_bond_angstrom": 1.791, "share_of_its_oxygens_on_Si": 0.3, "share_of_its_oxygens_on_Hf": 0.61}, "Ce": {"effective_coordination_number": 4.59, "oxygen_bond_angstrom": 2.244, "share_of_its_oxygens_on_Si": 0.42, "share_of_its_oxygens_on_Hf": 0.42}}, "Si_O_Si_bridges": 43, "oxygens_on_one_Si": 10, "O_O_bonds": 0}, "structure_from_the_learned_potentials": {"cell_angstrom": [10.5, 10.5, 29.0], "elements": "O Si O Si O O O Si O O Si Si O O Si Si O Si O Si O O O O O O Si O O Si Si O Si O O O O O O O O O Si O Si Si Si Si O O O O O O O O Si Si O O O O Si Si O O Si O O O O Si O O Hf O Hf O O O O O O O Hf Hf O Hf O O O O O O O O O O O Hf O Hf O O O Hf Hf O Hf O Hf O O O O Hf O O O O O Hf Hf Hf O Hf O Hf O O O O O Hf Hf O Hf Hf Hf O Hf O Hf O O O Ce O O O Al Al O O O O Al O O Al Al Ce Al O O", "tags": "100110101110011100010110001110011100100000011001011110001000101100111110121121111111111222122111222222212111222122212121222111112221211222211122111111111111111111111", "positions_angstrom": [[6.492, 0.02, 13.783], [8.084, 5.656, 6.694], [2.458, 1.23, 7.891], [1.437, 1.991, 11.13], [4.024, 6.125, 10.001], [4.621, 7.228, 5.599], [2.193, 2.954, 10.021], [8.967, 0.831, 7.279], [3.767, 8.138, 11.859], [6.122, 7.314, 9.812], [4.419, 4.396, 13.019], [7.81, 8.662, 6.896], [7.625, 8.585, 8.529], [8.168, 6.26, 10.72], [3.292, 6.723, 11.302], [6.417, 8.933, 9.623], [8.011, 5.58, 8.323], [2.859, 3.557, 5.861], [8.404, 7.239, 6.367], [7.065, 6.001, 9.602], [5.014, 1.647, 7.337], [8.343, 8.76, 13.014], [10.375, 2.269, 11.484], [6.356, 9.006, 6.264], [0.539, 3.223, 8.059], [4.599, 8.04, 8.063], [6.356, 3.35, 10.815], [10.145, 4.652, 10.906], [5.795, 8.103, 13.614], [5.016, 5.669, 6.013], [3.93, 6.607, 8.489], [6.569, 9.4, 11.212], [1.254, 7.394, 9.279], [3.472, 5.521, 12.386], [9.648, 1.973, 6.33], [4.716, 5.544, 7.591], [1.371, 0.581, 10.367], [10.43, 6.488, 9.047], [6.643, 5.344, 5.929], [5.637, 10.237, 8.852], [2.336, 6.854, 8.247], [2.965, 3.714, 7.473], [6.07, 1.26, 8.484], [7.872, 3.191, 11.378], [6.804, 9.189, 12.853], [10.417, 3.417, 6.54], [4.815, 8.59, 6.533], [9.804, 8.67, 12.317], [9.85, 0.458, 8.573], [9.781, 9.688, 11.032], [0.417, 8.839, 13.485], [2.321, 1.94, 12.456], [1.793, 6.976, 10.757], [3.967, 4.629, 5.266], [7.546, 1.38, 7.837], [0.984, 8.976, 9.138], [5.304, 0.225, 14.916], [3.644, 0.997, 6.748], [3.87, 9.921, 6.318], [9.304, 4.615, 6.31], [5.212, 3.451, 11.968], [1.226, 3.705, 5.558], [9.761, 6.159, 10.557], [9.414, 3.52, 11.813], [8.76, 9.914, 6.491], [3.258, 1.998, 5.502], [0.172, 10.21, 9.766], [3.908, 10.215, 14.156], [5.983, 2.124, 9.836], [10.292, 6.146, 15.387], [10.103, 7.182, 11.769], [2.073, 2.758, 8.425], [8.385, 5.32, 19.872], [3.241, 9.14, 21.912], [8.532, 4.014, 18.306], [8.158, 0.193, 19.271], [1.489, 8.026, 22.197], [0.057, 9.964, 18.718], [6.658, 3.035, 18.264], [4.94, 2.668, 20.12], [1.329, 1.05, 16.811], [8.557, 7.876, 20.08], [1.273, 8.784, 16.376], [7.632, 5.812, 17.552], [3.422, 1.315, 19.538], [3.374, 6.551, 19.465], [2.933, 10.097, 18.523], [10.24, 0.113, 23.3], [8.488, 4.211, 23.726], [4.987, 4.21, 23.734], [8.863, 0.24, 16.573], [8.491, 1.405, 23.675], [1.491, 9.465, 23.724], [3.854, 7.448, 17.73], [5.06, 4.55, 16.697], [1.5, 7.393, 19.979], [10.238, 9.14, 21.911], [8.488, 9.462, 23.726], [4.989, 6.653, 23.676], [3.24, 5.36, 23.302], [10.236, 1.363, 21.715], [3.241, 0.11, 23.303], [1.486, 6.654, 23.669], [8.51, 2.608, 20.106], [1.485, 1.406, 23.672], [10.011, 1.135, 19.645], [10.143, 6.586, 19.562], [1.233, 3.396, 16.008], [6.739, 0.111, 23.302], [3.242, 3.891, 21.911], [8.487, 2.775, 22.2], [5.227, 0.238, 19.332], [6.735, 3.892, 21.913], [3.241, 1.364, 21.72], [4.99, 9.461, 23.729], [1.505, 3.455, 17.943], [6.734, 6.614, 21.72], [3.575, 3.546, 14.153], [6.737, 9.142, 21.91], [1.479, 2.124, 19.85], [10.239, 6.613, 21.716], [8.488, 8.026, 22.2], [6.738, 5.36, 23.304], [1.165, 7.657, 14.882], [4.965, 7.871, 20.089], [8.568, 9.217, 17.814], [5.364, 9.816, 16.285], [4.836, 9.11, 18.11], [1.492, 4.212, 23.726], [3.24, 6.614, 21.718], [4.992, 1.404, 23.678], [2.648, 4.889, 18.739], [8.49, 6.652, 23.67], [9.972, 1.773, 16.079], [6.82, 6.663, 19.538], [10.24, 3.889, 21.911], [4.989, 8.024, 22.201], [1.491, 2.775, 22.199], [10.24, 5.36, 23.299], [5.234, 5.364, 19.335], [6.713, 1.557, 19.638], [7.884, 8.118, 16.099], [4.988, 2.773, 22.203], [6.738, 1.366, 21.718], [8.911, 3.575, 16.152], [6.221, 4.689, 9.942], [6.113, 6.645, 15.682], [10.023, 2.426, 18.118], [3.063, 7.462, 14.509], [3.539, 2.618, 18.035], [4.933, 3.869, 18.371], [9.259, 4.72, 14.835], [6.702, 8.331, 18.284], [9.751, 7.517, 17.785], [9.464, 3.951, 13.348], [5.15, 1.794, 15.311], [4.024, 8.523, 13.52], [5.545, 4.878, 14.131], [0.278, 1.376, 14.322], [4.979, 3.544, 15.307], [8.883, 6.712, 16.431], [2.252, 1.706, 14.547], [1.43, 9.978, 17.589], [7.866, 5.81, 15.024], [10.48, 4.892, 18.452]]}, "structure_after_r2SCAN": {"cell_angstrom": [10.5, 10.5, 29.0], "elements": "O Si O Si O O O Si O O Si Si O O Si Si O Si O Si O O O O O O Si O O Si Si O Si O O O O O O O O O Si O Si Si Si Si O O O O O O O O Si Si O O O O Si Si O O Si O O O O Si O O Hf O Hf O O O O O O O Hf Hf O Hf O O O O O O O O O O O Hf O Hf O O O Hf Hf O Hf O Hf O O O O Hf O O O O O Hf Hf Hf O Hf O Hf O O O O O Hf Hf O Hf Hf Hf O Hf O Hf O O O Ce O O O Al Al O O O O Al O O Al Al Ce Al O O", "tags": "100110101110011100010110001110011100100000011001011110001000101100111110121121111111111222122111222222212111222122212121222111112221211222211122111111111111111111111", "positions_angstrom": [[6.676, 0.13, 13.646], [8.084, 5.656, 6.694], [2.458, 1.23, 7.891], [1.482, 1.994, 11.096], [4.033, 6.107, 9.992], [4.621, 7.228, 5.599], [2.208, 2.985, 10.007], [8.967, 0.831, 7.279], [3.893, 8.183, 11.775], [6.113, 7.336, 9.82], [4.465, 4.472, 12.949], [7.81, 8.662, 6.896], [7.625, 8.585, 8.529], [8.173, 6.323, 10.714], [3.333, 6.777, 11.269], [6.433, 8.946, 9.608], [8.011, 5.58, 8.323], [2.859, 3.557, 5.861], [8.404, 7.239, 6.367], [7.073, 6.032, 9.6], [5.014, 1.647, 7.337], [8.494, 8.808, 13.017], [10.411, 2.247, 11.421], [6.356, 9.006, 6.264], [0.539, 3.223, 8.059], [4.599, 8.04, 8.063], [6.376, 3.355, 10.798], [10.108, 4.637, 10.838], [5.945, 8.205, 13.539], [5.016, 5.669, 6.013], [3.93, 6.607, 8.489], [6.708, 9.443, 11.161], [1.256, 7.403, 9.272], [3.472, 5.582, 12.371], [9.648, 1.973, 6.33], [4.716, 5.544, 7.591], [1.429, 0.578, 10.344], [10.43, 6.488, 9.047], [6.643, 5.344, 5.929], [5.637, 10.237, 8.852], [2.336, 6.854, 8.247], [2.965, 3.714, 7.473], [6.07, 1.26, 8.484], [7.878, 3.165, 11.393], [6.982, 9.266, 12.779], [10.417, 3.417, 6.54], [4.815, 8.59, 6.533], [9.928, 8.665, 12.279], [9.85, 0.458, 8.573], [9.841, 9.688, 11.016], [0.618, 8.854, 13.373], [2.424, 1.987, 12.382], [1.833, 7.057, 10.756], [3.967, 4.629, 5.266], [7.546, 1.38, 7.837], [0.984, 8.976, 9.138], [5.503, 0.359, 14.773], [3.644, 0.997, 6.748], [3.87, 9.921, 6.318], [9.304, 4.615, 6.31], [5.215, 3.464, 11.937], [1.226, 3.705, 5.558], [9.757, 6.162, 10.543], [9.439, 3.486, 11.757], [8.76, 9.914, 6.491], [3.258, 1.998, 5.502], [0.207, 10.23, 9.746], [4.106, 10.329, 14.029], [5.993, 2.13, 9.83], [10.463, 6.235, 15.235], [10.148, 7.145, 11.777], [2.073, 2.758, 8.425], [8.598, 5.508, 19.672], [3.451, 9.337, 21.685], [8.736, 4.166, 18.126], [8.351, 0.371, 19.056], [1.699, 8.223, 21.97], [0.245, 10.087, 18.554], [6.856, 3.206, 18.066], [5.128, 2.871, 19.883], [1.476, 1.154, 16.649], [8.772, 8.069, 19.849], [1.484, 8.898, 16.219], [7.816, 5.964, 17.364], [3.613, 1.488, 19.32], [3.575, 6.71, 19.24], [3.122, 10.254, 18.346], [10.45, 0.31, 23.073], [8.698, 4.407, 23.499], [5.197, 4.407, 23.506], [9.031, 0.371, 16.397], [8.701, 1.602, 23.448], [1.701, 9.661, 23.497], [4.084, 7.606, 17.52], [5.274, 4.705, 16.542], [1.711, 7.565, 19.746], [10.448, 9.337, 21.684], [8.698, 9.659, 23.499], [5.198, 6.85, 23.449], [3.45, 5.557, 23.075], [10.446, 1.56, 21.488], [3.451, 0.306, 23.076], [1.696, 6.851, 23.442], [8.712, 2.784, 19.889], [1.695, 1.603, 23.446], [10.205, 1.282, 19.435], [10.356, 6.763, 19.336], [1.362, 3.488, 15.83], [6.949, 0.308, 23.075], [3.452, 4.087, 21.684], [8.697, 2.972, 21.973], [5.416, 0.42, 19.161], [6.945, 4.088, 21.686], [3.451, 1.56, 21.493], [5.2, 9.658, 23.502], [1.683, 3.611, 17.751], [6.944, 6.811, 21.493], [3.684, 3.648, 14.139], [6.946, 9.339, 21.683], [1.681, 2.309, 19.633], [10.449, 6.81, 21.489], [8.698, 8.223, 21.973], [6.948, 5.556, 23.077], [1.382, 7.71, 14.776], [5.155, 8.06, 19.874], [8.747, 9.356, 17.632], [5.565, 9.98, 16.151], [5.028, 9.281, 17.962], [1.702, 4.409, 23.499], [3.45, 6.81, 21.492], [5.202, 1.601, 23.451], [2.868, 5.059, 18.487], [8.7, 6.848, 23.443], [10.128, 1.904, 15.894], [7.025, 6.828, 19.334], [10.45, 4.085, 21.684], [5.199, 8.22, 21.974], [1.701, 2.972, 21.972], [10.45, 5.557, 23.072], [5.435, 5.538, 19.155], [6.915, 1.722, 19.418], [8.028, 8.244, 15.908], [5.198, 2.97, 21.976], [6.948, 1.562, 21.491], [9.066, 3.718, 16.024], [6.256, 4.71, 9.96], [6.271, 6.734, 15.501], [10.217, 2.572, 17.927], [3.287, 7.553, 14.435], [3.731, 2.763, 17.794], [5.121, 4.026, 18.218], [9.43, 4.821, 14.69], [6.895, 8.489, 18.101], [9.932, 7.656, 17.557], [9.571, 3.906, 13.29], [5.394, 1.929, 15.156], [4.185, 8.63, 13.41], [5.651, 4.998, 13.982], [0.449, 1.422, 14.183], [5.156, 3.657, 15.187], [9.04, 6.847, 16.227], [2.422, 1.741, 14.456], [1.611, 10.091, 17.431], [8.037, 5.916, 14.838], [10.689, 5.043, 18.267]]}, "run_times": ["melt and quench of 2 cells with the learned potential PET-MAD, 64 runs (165 atoms): 2,062 to 5,563 s each on 4 vCPUs (AMD EPYC, Intel Xeon).", "r²SCAN relaxation, 128 runs (165 atoms): 349 to 7,947 s each on 16 vCPUs (AMD EPYC, Intel Xeon).", "HSE06 single point, 4 runs (165 atoms): 695 to 924 s each on 16 vCPUs (AMD EPYC)."]}